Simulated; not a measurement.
{"formula": "NbOICl2", "space_group": "C2", "property": "effective masses", "method": {"name": "r²SCAN+rVV10 without spin–orbit coupling or phonons, as the bare bands' conductivity masses, averaged over each edge's carriers at 300 K", "program": "The DFT code and BoltzTraP2 26.3.1"}, "notes": ["A carrier's mass is the harmonic mean over directions.", "The distance to the next band is the least at one k-point, among the states within 0.1 eV of the edge.", "Spin–orbit coupling on its heavy atoms can change the masses markedly.", "Coordinates of k are in the reciprocal axes of the conventional cell.", "The remaining notes are on the crystal's structure and ground state.", "The gap of a halide in r²SCAN+rVV10 is typically 25 to 35% too narrow, by our tests."], "caution": "Some of these results are doubtful; see the notes after them.", "structure": {"cell": {"a": 13.815, "b": 3.873, "c": 11.605, "beta": 123.04}, "sites": [["Nb", "4c", 0.1283, 0, 0.1934], ["O", "4c", 0.1196, 0.5365, 0.1771], ["I", "4c", 0.1464, 0.5426, 0.6969], ["Cl", "4c", 0.0922, 0.0491, 0.9538], ["Cl", "4c", 0.1211, 0.0434, 0.3855]], "relaxed_in": "r²SCAN+rVV10", "starting_structure": "a calculated one from the Open Quantum Materials Database"}, "values": {"electron_mass_mₑ": 6.9, "electron_masses_by_direction_mₑ": {"at 20° from the normal to the ab plane": 4.0, "along b": 9.4, "at 20° from a": 13}, "electron_density_of_states_mass_mₑ": 8.3, "effective_density_of_conduction_states_at_300_K_per_cm3": 6e+20, "conduction_bottom_at": "near k = (0.33, 0, −0.1)", "distance_to_the_next_conduction_band_eV": 0.04, "hole_mass_mₑ": 2.7, "hole_masses_by_direction_mₑ": {"along b": 1.1, "at 17° from the normal to the bc plane": 5.0, "at 17° from c": 48}, "hole_density_of_states_mass_mₑ": 4.1, "effective_density_of_valence_states_at_300_K_per_cm3": 2.1e+20, "valence_top_at": "Γ", "distance_to_the_next_valence_band_eV": 0.01}, "ground_state": {"method": "r²SCAN+rVV10", "program": "dft", "energy_above_hull_meV_per_atom": 3, "magnetic_order": "none"}, "notes_on_the_results": {"on_the_method": {"known_error": "We have no test on bands as narrow as its electrons', whose masses depend strongly on the functional, and whose real carriers often hop as small polarons, while in our tests the holes' masses of nine semiconductors were 13% off HSE06's."}}, "run_times": {"this_property": ["r²SCAN+rVV10 single point with band energies, 5 runs (10 atoms, 36 k-points): from 10 s (bands at 64 k-points) to 22 s (bands at 320 k-points) on 16 vCPUs (Intel Xeon), summing to 88 s.", "r²SCAN+rVV10 single point with band energies (10 atoms, 36 k-points, bands at 1 k-point): 13 s on 4 vCPUs (Intel Xeon).", "BoltzTraP2, band interpolation and Boltzmann transport (10 atoms, 6 bands, 588 irreducible k-points): 8 s on 4 vCPUs (AMD EPYC).", "Together these used 25 vCPU-minutes."]}}